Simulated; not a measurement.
{"formula": "La2GeSi2", "space_group": "Cmcm", "property": "electric field gradients and quadrupole couplings", "method": {"name": "r²SCAN", "program": "dft", "known_error": "In our tests on 74 crystals, none a known magnet or with a U, 83 quadrupole couplings lay typically 10% from the measured ones, but small ones can be far off, and in four salts with nearly degenerate d orbitals Fe's Mössbauer splittings were mostly 1.6 to 3 times too large."}, "notes": ["The gradients are for atoms at rest. Vzz is the tensor's principal value of largest size. A coupling is the size of eQVzz/h, for the isotope's tabulated quadrupole moment Q (Stone, IAEA, INDC(NDS)-0833, 2021). A site's number counts its element's sites in the structure's order.", "The gradients are those of the magnetic state, whose order, uneven filling of the orbitals or slight distortion can give a site a gradient or an asymmetry that the structure's symmetry forbids. Where it makes a site's atoms differ, the largest is given. An NQR line leaves out the hyperfine field of that order, which would split it."], "caution": "Some of these results are doubtful; see the notes after them.", "structure": {"cell": {"a": 4.283, "b": 25.062, "c": 4.451}, "sites": [["La", "4c", 0, 0.0698, 0.25], ["La", "4c", 0, 0.7019, 0.25], ["Ge", "4c", 0, 0.8308, 0.25], ["Si", "4c", 0, 0.3857, 0.25], ["Si", "4c", 0, 0.479, 0.25]], "relaxed_in": "r²SCAN", "starting_structure": "a calculated one, made by putting other elements into a structure from the Materials Project or the Crystallography Open Database and relaxing it with the learned potential PET-OMat"}, "values": {"sites": {"La1": {"Vzz_1e21_V_per_m2": 1.74, "asymmetry": 0.0, "Vzz_axis": "along c", "isotope": "139La", "quadrupole_coupling_size_MHz": 8.67, "highest_NQR_line_MHz": 1.86}, "La2": {"Vzz_1e21_V_per_m2": 1.04, "asymmetry": 0.32, "Vzz_axis": "along b (towards a neighbouring Ge)", "isotope": "139La", "quadrupole_coupling_size_MHz": 5.16, "highest_NQR_line_MHz": 1.09}, "Ge": {"Vzz_1e21_V_per_m2": 9.51, "asymmetry": 0.98, "isotope": "73Ge", "quadrupole_coupling_size_MHz": 45.1, "highest_NQR_line_MHz": 6.89}, "Si1": {"Vzz_1e21_V_per_m2": -4.19, "asymmetry": 0.64}, "Si2": {"Vzz_1e21_V_per_m2": 3.57, "asymmetry": 0.68}}}, "ground_state": {"method": "r²SCAN", "program": "dft", "energy_above_hull_meV_per_atom": 16, "magnetic_order": "ferromagnetic", "kind_of_order_is_decided_in_this_method": false}, "notes_on_the_results": {"notes": ["At Ge, Si1 and Si2, a coarser mesh of k-points may change the gradient by up to a quarter, or by 0.04 × 10²¹ V/m² where it is small.", "Where the asymmetry is near 1, Vzz's sign and axis say little.", "The remaining notes are on the crystal's structure and ground state.", "The magnetic order is undecided, since a rougher run with opposed spins, which are slight within the atomic spheres, ended near or below parallel spins and wasn't followed up. DFT often gives a metal weak moments that the real one lacks, so this one's may not be real."]}, "run_times": {"this_property": ["r²SCAN single point with electric field gradients, 2 runs (10 atoms, spin-polarised): 56 s (810 k-points) and 2.0 min (1,760 k-points) on 16 vCPUs (AMD EPYC)."]}}